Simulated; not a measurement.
{"formula": "BaSrMnS3", "space_group": "Pnma", "property": "band gap and magnetic moments under pressure", "method": {"name": "r²SCAN+rVV10, from cells of slightly less and more volume with the shape and atoms relaxed, at 0 K", "program": "dft", "known_error": "In our tests of r²SCAN on nine mostly stiff crystals without moments, the gap's dE/d ln V was on average 1.0 eV from the measured one and its dE/dP 7 meV per GPa, though a soft crystal's error per GPa can be many times that, and those tests say nothing of a magnet's slopes."}, "notes": ["The remaining notes are on the crystal's structure and ground state.", "Without a U, the gap in r²SCAN+rVV10 of a compound with moments on an open d shell can be several times too narrow.", "r²SCAN+rVV10 can choose the wrong magnetic order, or give one to a crystal that really has none."], "structure": {"cell": {"a": 8.631, "b": 4.132, "c": 17.022}, "sites": [["Ba", "4c", 0.2377, 0.25, 0.0423], ["Sr", "4c", 0.0787, 0.25, 0.782], ["Mn", "4c", 0.1274, 0.25, 0.3647], ["S", "4c", 0.0016, 0.25, 0.6025], ["S", "4c", 0.1826, 0.25, 0.228], ["S", "4c", 0.3791, 0.25, 0.4199]], "relaxed_in": "r²SCAN+rVV10", "starting_structure": "a calculated one from the Open Quantum Materials Database"}, "values": {"gap_slope_with_pressure_meV_per_GPa": -50.3, "gap_slope_with_log_volume_eV": 2.58, "least_direct_gap_slope_with_log_volume_eV": 2.58, "log_moment_slope_with_log_volume": 0.12, "hydrostatic_bulk_modulus_GPa": 51.3}, "ground_state": {"method": "r²SCAN+rVV10", "program": "dft", "energy_above_hull_meV_per_atom": 12, "band_gap_eV": 1.91, "magnetic_order": "antiferromagnetic"}, "notes_on_the_results": {"notes": ["With 2% less and more volume (steps of 0.02 in ln V), and the shape and atoms relaxed, in the same magnetic order, the pressure changes by +1.07 and −0.98 GPa, which is a bulk modulus of 51.3 GPa. Each 1% of volume changes a by 0.30%, b by 0.35% and c by 0.35%.", "The r²SCAN+rVV10 gap changes by −53 meV when squeezed and by +51 meV when stretched, so dE/d ln V is 2.58 eV and dE/dP is −50.3 meV per GPa.", "The gap stays direct, so the least direct gap has nearly the same slope.", "The integral of the spin density's size, which is 0.81 μB per atom, changes by −0.24% when squeezed and by +0.23% when stretched, so d ln m/d ln V is 0.12."]}, "run_times": {"this_property": ["r²SCAN+rVV10 relaxation in a fixed cell, 7 runs (48 atoms, 48 k-points, spin-polarised): from 91 s to 3.0 min (both of those: 4 steps) on 16 vCPUs (AMD EPYC), summing to 16 min.", "r²SCAN+rVV10 single point with band energies, 3 runs (48 atoms, 48 k-points, bands at 20 k-points, spin-polarised): 81 to 90 s each on 16 vCPUs (AMD EPYC), summing to 4.3 min.", "Together these used 5.4 vCPU-hours."]}}